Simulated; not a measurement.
{"formula": "SrCuCrSe3", "space_group": "Cmcm", "property": "Bader charges", "method": {"name": "r²SCAN, with Bader's analysis of the density", "program": "our DFT code", "known_error": "In our tests on over 100 crystals, our DFT code's and VASP's mean charges of an element differed by 0.01 e in the median, and by about 0.3 e at most, in perchlorates, where our DFT code's match a calculation with all the electrons."}, "notes": ["A Bader charge is not an oxidation state: in a salt it's usually smaller, and in an alloy it also counts how the atoms share the space.", "Our own script averages the atoms' charges, and gives any maximum of the density on a bond between two like atoms of a non-metal or metalloid to those atoms.", "Electrons between the atoms, as in an electride, count as an atom's unless the density has a maximum there.", "The remaining notes are on the crystal's structure and ground state.", "r²SCAN can give a metal moments that are too large, or that the real one lacks, and can choose the wrong order."], "caution": "The crystal's structure or ground state is in some doubt; see the notes after the results.", "values": {"mean_charges_e": {"Sr": 1.51, "Cu": 0.35, "Cr": 1.27, "Se": -1.04}, "mean_basin_volumes_Å3": {"Sr": 18.7, "Cu": 13.0, "Cr": 11.4, "Se": 28.3}}, "structure": {"cell": {"a": 3.936, "b": 13.107, "c": 9.918}, "sites": [["Sr", "4c", 0, 0.2455, 0.25], ["Cu", "4c", 0, 0.5336, 0.25], ["Cr", "4a", 0, 0, 0], ["Se", "4c", 0, 0.9287, 0.25], ["Se", "8f", 0, 0.3706, 0.5445]], "relaxed_in": "r²SCAN", "starting_structure": "a calculated one from the Open Quantum Materials Database"}, "ground_state": {"method": "r²SCAN", "program": "our DFT code", "energy_above_hull_meV_per_atom": 65, "magnetic_order": "ferromagnetic", "kind_of_order_is_decided_in_this_method": false}, "notes_on_the_results": {"notes": ["The remaining notes are on the crystal's structure and ground state.", "The magnetic order is undecided, since the lowest states are too close to rank with confidence.", "The ground state's bands, in r²SCAN, touch or overlap only slightly, and that functional can close a real gap."]}, "run_times": {"this_property": ["Our DFT code, r²SCAN single point with Bader charges (12 atoms, 432 k-points, spin-polarised): 86 s on 16 vCPUs (Intel Xeon)."]}}